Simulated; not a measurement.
{"formula": "BaSi4O9", "space_group": "P321", "property": "point defect", "of": {"defect": "Cl on O's site", "site": ["O", "6g", 0.1114, 0.7863, 0.33]}, "method": {"name": "HSE06 supercell at one k-point, with the atoms held where r²SCAN left them after a search in PBEsol, and corrected for its size", "program": "VASP 6.6.1, with our DFT code for the band gap and the permittivities, and pydefect 0.10.1 for the correction"}, "notes": ["VASP then ran HSE06 on six of the defect's structures and on the perfect cell, with the atoms held. Those are the states that were stable in r²SCAN or might become so, and the hybrid hasn't tested any other charge. The valence-band top is the perfect cell's highest level, moved by r²SCAN's step from its k-point to the true top, and the gap of 6.5 eV is HSE06's by our DFT code.", "The study in r²SCAN has these doubts. A charge more negative than −1 would be unusual for this defect, and isn't counted. Its last electrons may be trapped on the host's atoms beside it. Whether a charge more negative than −1 is stable isn't known, since that turns on an energy that this method can't give. The hybrid ran only on its structures, so a level beside a charge of −2 isn't settled here either.", "The remaining notes are on the crystal's structure and ground state.", "The measured crystal that matches it was made under high pressure, and may be only metastable at normal pressure.", "A real form can lie above another if it is made at high pressure or temperature. DFT can also misrank two forms, as r²SCAN puts rutile above anatase, and hcp Co above bcc.", "The gap in r²SCAN is typically 20 to 30% too narrow, by our tests."], "caution": "Some of these results are doubtful; see the notes after them.", "values": {"host_band_gap_eV": 6.45, "stable_charges": [1, -1], "further_charges_may_be_stable": true, "transition_levels": [{"charges": "+1/-1", "above_valence_band_eV": 5.3, "below_conduction_band_eV": 1.15}]}, "structure": {"cell": {"a": 11.266, "c": 4.487}, "sites": [["Ba", "3e", 0.3343, 0, 0], ["Si", "1a", 0, 0, 0], ["Si", "2d", "1/3", "2/3", 0.9032], ["Si", "3f", 0.8188, 0, 0.5], ["Si", "6g", 0.1477, 0.6649, 0.4125], ["O", "3f", 0.5289, 0, 0.5], ["O", "6g", 0.0713, 0.1491, 0.7657], ["O", "6g", 0.1114, 0.7863, 0.33], ["O", "6g", 0.186, 0.6018, 0.1308], ["O", "6g", 0.2586, 0.7406, 0.6759]], "relaxed_in": "r²SCAN", "starting_structure": "a measured one from the Crystallography Open Database"}, "ground_state": {"method": "r²SCAN", "program": "our DFT code", "energy_above_hull_meV_per_atom": 30, "magnetic_order": "none"}, "notes_on_the_results": {"notes": ["Charges from +1 to −3 were calculated, in a supercell of 126 atoms whose images lie 11.3 Å apart. There, at one mean-value k-point, away from Γ, VASP relaxed 22 defect structures with PBEsol, and then, with r²SCAN, the best at each charge that the defect held. A relaxation stops, often at its first step in the second functional, once it is predicted to gain under 4 meV more in the first or 8 meV in the second, and that gain is counted. One that runs out of steps may have up to 50 meV left. The size correction (after Kumagai and Oba) uses a static permittivity of 8.3 to 9.2 by axis. Of three sites it is on the one that is lowest at a charge of +1, by 0.28 and 0.75 eV in PBEsol. Its other charges were started only there, and on another site its levels may differ. Of the five sites that O has, only three were calculated.", "As the Fermi level rises through the gap, the defect's charge seems to go from +1 to −1, then −2. (+1/−1) lies 5.30 eV above the valence-band top and 1.15 eV below the conduction-band bottom. It takes more than one electron at once (negative U), and there the charge 0 lies 0.61 eV higher. (−1/−2) isn't settled, and came out 6.31 eV above the valence-band top and 0.14 eV below the conduction-band bottom.", "Counting from the valence-band top, the study from r²SCAN's energies, in the same gap, has (+1/−1) at 5.26 eV; (−1/−2) at 6.29 eV. Not all of that study's levels are settled.", "At a charge of +1, it has 2 Si at 2.24 to 2.40 Å, 1 O at 2.68 Å and 1 Ba at 2.99 Å, where O had 2 Si at 1.66 Å, 1 O at 2.61 Å and 1 Ba at 2.87 Å, and lies 0.4 Å off the site. At a charge of −1, it has 1 Si at 2.21 Å and 2 O at 2.56 to 2.62 Å, where O had 2 Si at 1.66 Å and 1 O at 2.75 Å (of which 1 Si is now 2.82 Å away), and lies 1.8 Å off the site. At a charge of −2, with one unpaired electron and 66% of the atoms' spin on two Si and one Ba, it has 2 Si at 2.37 to 2.53 Å and 6 O at 2.56 to 2.89 Å, where O had 2 Si at 1.66 Å and 2 O at 2.63 to 2.75 Å (of which 1 Si is now 2.90 Å away), and lies 2.0 Å off the site.", "That near the conduction-band bottom, and at so high a charge, (−1/−2) may not lie in the gap at all, given the error of the correction for the cell's size.", "At a charge of −2 it has moved so far that it is really an interstitial beside a vacancy. Only the nearest neighbours are listed, so longer bonds may be left out.", "HSE06 often makes so wide a gap too narrow, by a few tenths of an eV or, in the widest, by over 2 eV, so levels may lie further from one edge or both than is given, and one just inside the true gap may be missed.", "The remaining notes are on the crystal's structure and ground state.", "The crystal's relaxation began in space group P3 with 42 atoms in the primitive cell, and ended within 0.03 Å of the higher symmetry of space group P321.", "Another structure of this formula, one from the Materials Project in space group P-6c2, lies 21 meV per atom below the crystal."], "on_the_method": {"known_error": "Twenty donors' levels were 0.13 eV from measured ones on average, but the eight deeper than 0.1 eV were 0.3 off and the worst 1.2."}}, "run_times": {"this_property": ["Our DFT code, r²SCAN single point (42 atoms, 20 k-points): 67 s on 4 vCPUs (AMD EPYC 7R43).", "Our DFT code, HSE06 single point with band energies (42 atoms, 20 k-points, bands at 1 k-point): 3.0 min on 16 vCPUs (AMD EPYC).", "Our DFT code, r²SCAN single point with band energies (42 atoms, 45 k-points, bands at 4 k-points): 14 s on 16 vCPUs (AMD EPYC).", "Our DFT code, r²SCAN DFPT Γ-point phonons, permittivity and Born charges with their ground state (42 atoms, 20 k-points, further k-points of its own for the field's response): 2.5 min on 16 vCPUs (AMD EPYC).", "pydefect, finite-size charge corrections, 30 runs: 2 to 4 s each on 4 vCPUs, summing to 87 s.", "Its runs, timed or not, include those on the perfect crystal, and the semilocal search for the defect's structures."]}}